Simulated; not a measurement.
{"formula": "Ba2Sr2Y2Cu6O13", "space_group": "Fmm2", "property": "electric field gradients and quadrupole couplings", "method": {"name": "r²SCAN+U (U = 3 eV on Cu)", "program": "dft", "known_error": "In our tests on 74 crystals, none a known magnet or with a U, 83 quadrupole couplings lay typically 10% from the measured ones, but small ones can be far off, and in four salts with nearly degenerate d orbitals Fe's Mössbauer splittings were mostly 1.6 to 3 times too large."}, "notes": ["The gradients are for atoms at rest. Vzz is the tensor's principal value of largest size. A coupling is the size of eQVzz/h, for the isotope's tabulated quadrupole moment Q (Stone, IAEA, INDC(NDS)-0833, 2021). A site's number counts its element's sites in the structure's order.", "The gradients are those of the magnetic state, whose order, uneven filling of the orbitals or slight distortion can give a site a gradient or an asymmetry that the structure's symmetry forbids. Where it makes a site's atoms differ, the largest is given. An NQR line leaves out the hyperfine field of that order, which would split it.", "The remaining notes are on the crystal's structure and ground state.", "In our tests on ten oxides and oxychlorides of divalent Cu, the gap in r²SCAN with a U missed measured ones by 0.4 eV on average, and was from 1.0 too narrow to 0.4 too wide.", "r²SCAN+U can choose the wrong magnetic order, or give one to a crystal that really has none."], "caution": "Some of these results are doubtful; see the notes after them.", "structure": {"cell": {"a": 7.6, "b": 7.775, "c": 23.211}, "sites": [["Ba", "8d", 0.2432, 0, 0], ["Sr", "8d", 0.2447, 0, 0.1943], ["Y", "8d", 0.2498, 0, 0.8434], ["Cu", "8c", 0, 0.2397, 0.0988], ["Cu", "8c", 0, 0.2481, 0.7716], ["Cu", "8c", 0, 0.2489, 0.4138], ["O", "4a", 0, 0, 0.1096], ["O", "4a", 0, 0, 0.2781], ["O", "4a", 0, 0, 0.404], ["O", "4a", 0, 0, 0.7844], ["O", "4a", 0, 0, 0.9074], ["O", "8b", 0.25, 0.25, 0.2815], ["O", "8b", 0.25, 0.25, 0.4047], ["O", "8c", 0, 0.211, 0.6749], ["O", "8c", 0, 0.2329, 0.5208]], "relaxed_in": "r²SCAN+U (U = 3 eV on Cu)", "starting_structure": "a calculated one from the Materials Project"}, "values": {"sites": {"Ba": {"Vzz_1e21_V_per_m2": 11.5, "asymmetry": 0.05, "isotope": "137Ba", "quadrupole_coupling_size_MHz": 65.4, "highest_NQR_line_MHz": 32.7}, "Sr": {"Vzz_1e21_V_per_m2": -5.24, "asymmetry": 0.82, "isotope": "87Sr", "quadrupole_coupling_size_MHz": 38.6, "highest_NQR_line_MHz": 6.07}, "Y": {"Vzz_1e21_V_per_m2": -3.43, "asymmetry": 0.16}, "Cu1": {"Vzz_1e21_V_per_m2": 8.14, "asymmetry": 0.53, "Vzz_axis": "along b (towards a neighbouring O)", "isotope": "63Cu", "quadrupole_coupling_size_MHz": 43.3, "highest_NQR_line_MHz": 22.7}, "Cu2": {"Vzz_1e21_V_per_m2": -11.1, "asymmetry": 0.06, "Vzz_axis": "along c", "isotope": "63Cu", "quadrupole_coupling_size_MHz": 58.9, "highest_NQR_line_MHz": 29.5}, "Cu3": {"Vzz_1e21_V_per_m2": -8.05, "asymmetry": 0.15, "Vzz_axis": "along c", "isotope": "63Cu", "quadrupole_coupling_size_MHz": 42.8, "highest_NQR_line_MHz": 21.5}, "O1": {"Vzz_1e21_V_per_m2": 16.6, "asymmetry": 0.37, "isotope": "17O", "quadrupole_coupling_size_MHz": 10.2, "highest_NQR_line_MHz": 3.0}, "O2": {"Vzz_1e21_V_per_m2": 9.07, "asymmetry": 0.24, "isotope": "17O", "quadrupole_coupling_size_MHz": 5.62, "highest_NQR_line_MHz": 1.67}, "O3": {"Vzz_1e21_V_per_m2": 9.74, "asymmetry": 0.29, "isotope": "17O", "quadrupole_coupling_size_MHz": 6.03, "highest_NQR_line_MHz": 1.78}, "O4": {"Vzz_1e21_V_per_m2": 9.32, "asymmetry": 0.17, "isotope": "17O", "quadrupole_coupling_size_MHz": 5.77, "highest_NQR_line_MHz": 1.72}, "O5": {"Vzz_1e21_V_per_m2": 9.73, "asymmetry": 0.24, "isotope": "17O", "quadrupole_coupling_size_MHz": 6.02, "highest_NQR_line_MHz": 1.79}, "O6": {"Vzz_1e21_V_per_m2": 9.13, "asymmetry": 0.2, "isotope": "17O", "quadrupole_coupling_size_MHz": 5.65, "highest_NQR_line_MHz": 1.68}, "O7": {"Vzz_1e21_V_per_m2": 9.62, "asymmetry": 0.27, "isotope": "17O", "quadrupole_coupling_size_MHz": 5.96, "highest_NQR_line_MHz": 1.76}, "O8": {"Vzz_1e21_V_per_m2": 6.9, "asymmetry": 0.05, "isotope": "17O", "quadrupole_coupling_size_MHz": 4.27, "highest_NQR_line_MHz": 1.28}, "O9": {"Vzz_1e21_V_per_m2": 6.92, "asymmetry": 0.21, "isotope": "17O", "quadrupole_coupling_size_MHz": 4.29, "highest_NQR_line_MHz": 1.27}}}, "ground_state": {"method": "r²SCAN+U", "program": "dft", "energy_above_hull_meV_per_atom": 36, "magnetic_order": "antiferromagnetic"}, "notes_on_the_results": {"notes": ["By Löwdin's projections, Cu1's d orbitals hold 9.37 electrons, and dxy + dx²−y² − (dxz + dyz)/2 − dz² is +0.14, with z along the axis of Vzz; Cu2's d orbitals hold 9.31 electrons, and dxy + dx²−y² − (dxz + dyz)/2 − dz² is −0.55, with z along the axis of Vzz; Cu3's d orbitals hold 9.33 electrons, and dxy + dx²−y² − (dxz + dyz)/2 − dz² is −0.55, with z along the axis of Vzz. These counts move charge from anions to cations, so they compare only between sites with like neighbours, and to about 0.03 electron. A positive imbalance makes Vzz more positive, but uneven p orbitals, which aren't counted, often outweigh it.", "Where the asymmetry is near 1, Vzz's sign and axis say little.", "The remaining notes are on the crystal's structure and ground state.", "The electrons with a U may settle in several states, and this is the lowest that a search found in this cell."]}, "run_times": {"this_property": ["r²SCAN+U single point with electric field gradients (25 atoms, 135 k-points, spin-polarised): 80 s on 16 vCPUs (AMD EPYC).", "r²SCAN+U single point (25 atoms, 135 k-points, spin-polarised): 1.9 min on 16 vCPUs (AMD EPYC).", "Together these used 52 vCPU-minutes."]}}